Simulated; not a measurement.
{"formula": "Ba2SiAsP", "space_group": "Pmmn", "property": "plasma frequency and Fermi velocity", "method": {"name": "r²SCAN+rVV10", "program": "The DFT code and BoltzTraP2 26.3.1", "known_error": "In our tests on 28 metals, its plasma frequencies missed the measured ones by 13% in the median and were mostly too high, most of all in the magnets Fe and FeSn, at 1.7 and 2.6 times the measured."}, "notes": ["BoltzTraP2 interpolated the bands from 2160 irreducible k-points. The sums over the Fermi surface are at 300 K, without spin–orbit coupling. The plasma frequency is Drude's, unscreened. All electrons are taken to have one mean free path λ, which isn't calculated. Correlations that make electrons heavier are left out."], "values": {"plasma_frequency_eV": 2.9, "rms_fermi_velocity_1e5_m_per_s": 6.63, "resistivity_times_mean_free_path_1e-16_ohm_m2": 42.5, "lowest_plasma_frequency_eV": 0.65, "highest_plasma_frequency_eV": 4.63, "resistivity_times_mean_free_path_along_best_axis_1e-16_ohm_m2": 18.1, "resistivity_times_mean_free_path_along_worst_axis_1e-16_ohm_m2": 508}, "structure": {"origin_choice": 2, "cell": {"a": 4.356, "b": 8.817, "c": 7.712}, "sites": [["Ba", "4e", 0.25, 0.0115, 0.2451], ["Si", "2a", 0.25, 0.25, 0.5892], ["As", "2a", 0.25, 0.25, 0.8911], ["P", "2b", 0.25, 0.75, 0.5367]], "relaxed_in": "r²SCAN+rVV10", "starting_structure": "a calculated one from the Alexandria database"}, "ground_state": {"method": "r²SCAN+rVV10", "program": "dft", "energy_above_hull_meV_per_atom": 129, "magnetic_order": "none"}, "notes_on_the_results": {"notes": ["The plasma frequency is 4.63 eV along a, 1.84 along b and 0.65 along c, with a root mean square of 2.90. On their own k-mesh, these sums have 0.22 states per eV and atom at the Fermi level.", "The resistivity times λ is 18.1 × 10⁻¹⁶ Ω m² along a, 75.4 along b and 508 along c, with a harmonic mean of 42.5."]}, "run_times": {"this_property": ["r²SCAN+rVV10 single point with band energies, 9 runs (10 atoms, 168 k-points): from 4 s (bands at 138 k-points) to 35 s (bands at 2,160 k-points) on 16 vCPUs, summing to 2.5 min.", "BoltzTraP2, band interpolation and Boltzmann transport, 5 runs (10 atoms, 4 bands): from 3 s (60 irreducible k-points) to 22 s (2,160 irreducible k-points) on 4 vCPUs (AMD EPYC), summing to 35 s.", "Together these used 43 vCPU-minutes."]}}